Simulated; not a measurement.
{"series": "Ions by the loss of OSiH3 from M(OSiH3), in the gas", "what_changes": "the central atom, M", "about": "These values are gathered from the members' own records, and the series may have further members that aren't given here. A pair of members is compared in the methods that have both. The methods disagree on it if two put it in opposite orders, each by more than any stated margin, and it's otherwise too close to tell if one is within that margin. Signs are counted likewise. A percentage is null where the mean size is within the margin. Agreement between methods doesn't show that they're right.", "quantities": [{"quantity": "the threshold at 0 K of dissociative attachment, with the electron on what is lost, in eV", "methods_and_checks": ["A threshold is the least energy that an electron has to bring for the parts at rest, with no barrier or resonance calculated, and a negative one means that the step gives out energy. Single points in PySCF, in a triple-zeta basis with diffuse functions (quadruple zeta for CCSD(T)), on ωB97X-D3(BJ) structures, with a shared spin–orbit shift and, unless the value is vertical, zero-point energy. A member may never have been made. Each ion has the lowest form that any start reached. Other isomers weren't searched for, and may lie lower. Thresholds of attachment aren't checked against measurements."], "members": [{"member": "e⁻ + Zn(OSiH3) → Zn + SiH3O⁻", "ωB97M-V": -1.17, "PBE0-D3(BJ)": -1.06, "r²SCAN-D4": -0.98, "B2GP-PLYP-D3(BJ)": -1.05, "CCSD(T)": -1.06}, {"member": "e⁻ + Al(OSiH3) → Al + SiH3O⁻", "ωB97M-V": 2.8, "PBE0-D3(BJ)": 2.63, "r²SCAN-D4": 2.6, "B2GP-PLYP-D3(BJ)": 2.78, "CCSD(T)": 2.73}, {"member": "e⁻ + Ga(OSiH3) → Ga + SiH3O⁻", "ωB97M-V": 1.82, "PBE0-D3(BJ)": 1.81, "r²SCAN-D4": 1.82, "B2GP-PLYP-D3(BJ)": 1.95, "CCSD(T)": 1.85}, {"member": "e⁻ + In(OSiH3) → In + SiH3O⁻", "ωB97M-V": 1.21, "PBE0-D3(BJ)": 1.2, "r²SCAN-D4": 1.21, "B2GP-PLYP-D3(BJ)": 1.34, "CCSD(T)": 1.24}, {"member": "e⁻ + Si(OSiH3) → Si + SiH3O⁻", "ωB97M-V": 2.06, "PBE0-D3(BJ)": 2.01, "r²SCAN-D4": 1.95, "B2GP-PLYP-D3(BJ)": 2.06, "CCSD(T)": 1.96}], "agreement": {"margin": 0.05, "all methods": {"on_each_member's_sign": {"agree": 5, "disagree": 0}, "on_each_pair's_order": {"agree": 10, "disagree": 0}}, "PBE0-D3(BJ) against ωB97M-V": {"on_each_member's_sign": {"agree": 5, "disagree": 0}, "on_each_pair's_order": {"agree": 10, "disagree": 0}, "mean_difference": -0.026, "mean_absolute_difference_as_percent_of_the_mean_size": 3.9, "mean_absolute_difference_in_changes_between_members_as_percent_of_their_mean_size": 6.8}, "r²SCAN-D4 against ωB97M-V": {"on_each_member's_sign": {"agree": 5, "disagree": 0}, "on_each_pair's_order": {"agree": 10, "disagree": 0}, "mean_difference": -0.024, "mean_absolute_difference_as_percent_of_the_mean_size": 5.5, "mean_absolute_difference_in_changes_between_members_as_percent_of_their_mean_size": 10.1}, "B2GP-PLYP-D3(BJ) against ωB97M-V": {"on_each_member's_sign": {"agree": 5, "disagree": 0}, "on_each_pair's_order": {"agree": 10, "disagree": 0}, "mean_difference": 0.072, "mean_absolute_difference_as_percent_of_the_mean_size": 4.4, "mean_absolute_difference_in_changes_between_members_as_percent_of_their_mean_size": 4.9}, "CCSD(T) against ωB97M-V": {"on_each_member's_sign": {"agree": 5, "disagree": 0}, "on_each_pair's_order": {"agree": 10, "disagree": 0}, "mean_difference": 0.0, "mean_absolute_difference_as_percent_of_the_mean_size": 3.8, "mean_absolute_difference_in_changes_between_members_as_percent_of_their_mean_size": 5.9}}}, {"quantity": "the threshold at 0 K of dissociative ionisation, in eV", "methods_and_checks": ["A threshold is the least energy that an electron has to bring for the parts at rest, with no barrier or resonance calculated, and a negative one means that the step gives out energy. Single points in PySCF, in a triple-zeta basis with diffuse functions (quadruple zeta for CCSD(T)), on ωB97X-D3(BJ) structures, with a shared spin–orbit shift and, unless the value is vertical, zero-point energy. A member may never have been made. Each ion has the lowest form that any start reached. Other isomers weren't searched for, and may lie lower. The check that follows covers only the members that are marked as within it. On 16 measured thresholds of dissociative ionisation (of halomethanes, three hydrides and three carbonyls), ωB97M-V is off by a mean of 0.25 eV (2.1%), which passes the limit of 3% that was set beforehand, as do its trends."], "members": [{"member": "e⁻ + Zn(OSiH3) → Zn⁺ + SiH3O + 2 e⁻", "ωB97M-V": 11.42, "PBE0-D3(BJ)": 11.29, "r²SCAN-D4": 11.53, "B2GP-PLYP-D3(BJ)": 11.44, "CCSD(T)": 11.59}, {"member": "e⁻ + Al(OSiH3) → Al⁺ + SiH3O + 2 e⁻", "ωB97M-V": 11.62, "PBE0-D3(BJ)": 11.77, "r²SCAN-D4": 11.85, "B2GP-PLYP-D3(BJ)": 11.87, "CCSD(T)": 11.96}, {"member": "e⁻ + Ga(OSiH3) → Ga⁺ + SiH3O + 2 e⁻", "ωB97M-V": 10.9, "PBE0-D3(BJ)": 10.9, "r²SCAN-D4": 11.06, "B2GP-PLYP-D3(BJ)": 11.1, "CCSD(T)": 11.09}, {"member": "e⁻ + In(OSiH3) → In⁺ + SiH3O + 2 e⁻", "ωB97M-V": 10.14, "PBE0-D3(BJ)": 10.08, "r²SCAN-D4": 10.21, "B2GP-PLYP-D3(BJ)": 10.27, "CCSD(T)": 10.26}, {"member": "e⁻ + Si(OSiH3) → Si⁺ + SiH3O + 2 e⁻", "ωB97M-V": 13.12, "PBE0-D3(BJ)": 13.26, "r²SCAN-D4": 13.33, "B2GP-PLYP-D3(BJ)": 13.26, "CCSD(T)": 13.34}], "agreement": {"margin": 0.05, "all methods": {"on_each_member's_sign": {"agree": 5, "disagree": 0}, "on_each_pair's_order": {"agree": 10, "disagree": 0}}, "PBE0-D3(BJ) against ωB97M-V": {"on_each_member's_sign": {"agree": 5, "disagree": 0}, "on_each_pair's_order": {"agree": 10, "disagree": 0}, "mean_difference": 0.02, "mean_absolute_difference_as_percent_of_the_mean_size": 0.8, "mean_absolute_difference_in_changes_between_members_as_percent_of_their_mean_size": 11.4}, "r²SCAN-D4 against ωB97M-V": {"on_each_member's_sign": {"agree": 5, "disagree": 0}, "on_each_pair's_order": {"agree": 10, "disagree": 0}, "mean_difference": 0.156, "mean_absolute_difference_as_percent_of_the_mean_size": 1.4, "mean_absolute_difference_in_changes_between_members_as_percent_of_their_mean_size": 6.3}, "B2GP-PLYP-D3(BJ) against ωB97M-V": {"on_each_member's_sign": {"agree": 5, "disagree": 0}, "on_each_pair's_order": {"agree": 10, "disagree": 0}, "mean_difference": 0.148, "mean_absolute_difference_as_percent_of_the_mean_size": 1.3, "mean_absolute_difference_in_changes_between_members_as_percent_of_their_mean_size": 7.9}, "CCSD(T) against ωB97M-V": {"on_each_member's_sign": {"agree": 5, "disagree": 0}, "on_each_pair's_order": {"agree": 10, "disagree": 0}, "mean_difference": 0.208, "mean_absolute_difference_as_percent_of_the_mean_size": 1.8, "mean_absolute_difference_in_changes_between_members_as_percent_of_their_mean_size": 7.3}}}, {"quantity": "the threshold at 0 K of dissociative attachment, with the electron on what remains, in eV", "methods_and_checks": ["A threshold is the least energy that an electron has to bring for the parts at rest, with no barrier or resonance calculated, and a negative one means that the step gives out energy. Single points in PySCF, in a triple-zeta basis with diffuse functions (quadruple zeta for CCSD(T)), on ωB97X-D3(BJ) structures, with a shared spin–orbit shift and, unless the value is vertical, zero-point energy. A member may never have been made. Each ion has the lowest form that any start reached. Other isomers weren't searched for, and may lie lower. Thresholds of attachment aren't checked against measurements."], "members": [{"member": "e⁻ + Al(OSiH3) → Al⁻ + SiH3O", "ωB97M-V": 5.65, "PBE0-D3(BJ)": 5.18, "r²SCAN-D4": 5.1, "B2GP-PLYP-D3(BJ)": 5.69, "CCSD(T)": 5.56}, {"member": "e⁻ + Ga(OSiH3) → Ga⁻ + SiH3O", "note": "One determinant may give only part of the spin–orbit lowering of the free Ga⁻, so thresholds that produce it may be too high.", "ωB97M-V": 4.81, "PBE0-D3(BJ)": 4.53, "r²SCAN-D4": 4.48, "B2GP-PLYP-D3(BJ)": 4.98, "CCSD(T)": 4.86}, {"member": "e⁻ + In(OSiH3) → In⁻ + SiH3O", "note": "One determinant may give only part of the spin–orbit lowering of the free In⁻, so thresholds that produce it may be too high.", "ωB97M-V": 4.14, "PBE0-D3(BJ)": 3.88, "r²SCAN-D4": 3.84, "B2GP-PLYP-D3(BJ)": 4.31, "CCSD(T)": 4.21}, {"member": "e⁻ + Si(OSiH3) → Si⁻ + SiH3O", "ωB97M-V": 3.95, "PBE0-D3(BJ)": 3.62, "r²SCAN-D4": 3.51, "B2GP-PLYP-D3(BJ)": 4.01, "CCSD(T)": 3.82}], "agreement": {"margin": 0.05, "all methods": {"on_each_member's_sign": {"agree": 4, "disagree": 0}, "on_each_pair's_order": {"agree": 6, "disagree": 0}}, "PBE0-D3(BJ) against ωB97M-V": {"on_each_member's_sign": {"agree": 4, "disagree": 0}, "on_each_pair's_order": {"agree": 6, "disagree": 0}, "mean_difference": -0.335, "mean_absolute_difference_as_percent_of_the_mean_size": 7.2, "mean_absolute_difference_in_changes_between_members_as_percent_of_their_mean_size": 11.8}, "r²SCAN-D4 against ωB97M-V": {"on_each_member's_sign": {"agree": 4, "disagree": 0}, "on_each_pair's_order": {"agree": 6, "disagree": 0}, "mean_difference": -0.405, "mean_absolute_difference_as_percent_of_the_mean_size": 8.7, "mean_absolute_difference_in_changes_between_members_as_percent_of_their_mean_size": 14.9}, "B2GP-PLYP-D3(BJ) against ωB97M-V": {"on_each_member's_sign": {"agree": 4, "disagree": 0}, "on_each_pair's_order": {"agree": 6, "disagree": 0}, "mean_difference": 0.11, "mean_absolute_difference_as_percent_of_the_mean_size": 2.4, "mean_absolute_difference_in_changes_between_members_as_percent_of_their_mean_size": 8.7}, "CCSD(T) against ωB97M-V": {"on_each_member's_sign": {"agree": 4, "disagree": 0}, "on_each_pair's_order": {"agree": 6, "disagree": 0}, "mean_difference": -0.025, "mean_absolute_difference_as_percent_of_the_mean_size": 1.8, "mean_absolute_difference_in_changes_between_members_as_percent_of_their_mean_size": 12.8}}}]}